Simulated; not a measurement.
{"formula": "Y2RuPd", "space_group": "P4/mmm", "property": "electric field gradients and quadrupole couplings", "method": {"name": "r²SCAN", "program": "our DFT code", "known_error": "In our tests on 74 crystals, 83 quadrupole couplings of various elements lay typically 10% from the measured ones, and within 25% four times in five, though small ones can be far off."}, "notes": ["The gradients are for atoms at rest. Vzz is the tensor's principal value of largest size. A coupling is the size of eQVzz/h, for the isotope's tabulated quadrupole moment Q (Stone, IAEA, INDC(NDS)-0833, 2021).", "The gradient at Pd is what is left of large parts that cancel. In our repeats of gradients over 0.3 × 10²¹ V/m² that passed our other checks, our DFT code's and VASP's sizes differed by over a quarter at 3 of 36 sites of Pd and 12 of 55 of Pt."], "caution": "Some of these results are doubtful; see the notes after them.", "values": {"sites": {"Y": {"Vzz_1e21_V_per_m2": 1.41, "asymmetry": 0.0}, "Ru": {"Vzz_1e21_V_per_m2": 4.17, "asymmetry": 0.0, "isotope": "101Ru", "quadrupole_coupling_size_MHz": 46.4, "highest_NQR_line_MHz": 13.9}, "Pd": {"Vzz_1e21_V_per_m2": -4.81, "asymmetry": 0.0, "Vzz_axis": "along c", "isotope": "105Pd", "quadrupole_coupling_size_MHz": 76.8, "highest_NQR_line_MHz": 23.0}}}, "structure": {"cell": {"a": 3.442, "c": 6.897}, "sites": [["Y", "2g", 0, 0, 0.2394], ["Ru", "1c", 0.5, 0.5, 0], ["Pd", "1d", 0.5, 0.5, 0.5]], "relaxed_in": "r²SCAN", "starting_structure": "a calculated one from the Open Quantum Materials Database"}, "ground_state": {"method": "r²SCAN", "program": "our DFT code", "energy_above_hull_meV_per_atom": 0, "magnetic_order": "none"}, "notes_on_the_results": {"notes": ["By Löwdin's projections, Pd's d orbitals hold 9.36 electrons, and dxy + dx²−y² − (dxz + dyz)/2 − dz² is +0.03, with z along the axis of Vzz. These counts move charge from anions to cations, so they compare only between sites with like neighbours, and to about 0.03 electron. A positive imbalance makes Vzz more positive, but uneven p orbitals, which aren't counted, often outweigh it.", "At Y and Ru, a coarser mesh of k-points may change the gradient by up to a quarter, or by 0.04 × 10²¹ V/m² where it is small.", "The remaining notes are on the crystal's structure and ground state.", "Learned potentials relaxed some other structures of this formula and put them higher, and DFT didn't calculate them, so one may still be lower."]}, "run_times": {"this_property": ["Our DFT code, r²SCAN single point with electric field gradients (4 atoms, 12,288 k-points): 15 s on 16 vCPUs (AMD EPYC).", "Our DFT code, r²SCAN single point with electric field gradients (4 atoms, 4,624 k-points): 24 s on 4 vCPUs (AMD EPYC).", "Our DFT code, r²SCAN single point (4 atoms, 2,560 k-points): 19 s on 4 vCPUs (AMD EPYC).", "Together these used 6.9 vCPU-minutes."]}}